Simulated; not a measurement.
{"formula": "AgFeCr4Se8", "space_group": "F-43m", "property": "dielectric response", "method": {"name": "PBEsol+U (U = 2.8 eV on Cr and 3.5 eV on Fe) perturbation theory, at 0 K", "program": "dft", "known_error": "In our tests of PBEsol on magnetic insulators, nearly all with a U, the electronic permittivity was typically 17% above the measured one (17 crystals, whose mean errors ran from 5 to 40%), and the static one typically 15% off, mostly too high, and at worst by about 43% (19, many measured at room temperature)."}, "notes": ["The remaining notes are on the crystal's structure and ground state.", "r²SCAN's large moments can open a gap in a chalcogenide or pnictide of Fe, Co or Ni that is really a metal, as FeSe is, though a real gap may also be over twice as wide.", "r²SCAN can choose the wrong magnetic order, or give one to a crystal that really has none."], "caution": "Some of these results are doubtful; see the notes after them.", "structure": {"cell": {"a": 10.6}, "sites": [["Ag", "4a", 0, 0, 0], ["Fe", "4c", 0.25, 0.25, 0.25], ["Cr", "16e", 0.6268, 0.6268, 0.6268], ["Se", "16e", 0.3826, 0.3826, 0.3826], ["Se", "16e", 0.8614, 0.8614, 0.8614]], "relaxed_in": "r²SCAN", "starting_structure": "a calculated one, made by putting other elements into a structure from the Materials Project or the Crystallography Open Database and relaxing it with the learned potential PET-OMat"}, "values": {"static_permittivity": null, "electronic_permittivity": null, "ionic_permittivity": null, "refractive_index": null, "principal_refractive_indices": null, "birefringence": null, "reflectance_below_the_gap": null, "electronic_polarisability_Å3_per_formula_unit": null, "static_permittivity_tensor": null, "electronic_permittivity_tensor": null, "born_charges_e": null, "infrared_active_frequencies_cm-1": null, "permittivity_that_each_adds": null, "other_optical_frequencies_cm-1": null, "highest_polar_longitudinal_frequency_cm-1": null}, "ground_state": {"method": "r²SCAN", "program": "dft", "energy_above_hull_meV_per_atom": 0, "magnetic_order": "ferrimagnetic"}, "notes_on_the_results": {"notes": ["Those differ slightly, which adds to the error of any difference between the runs, and can by itself fail a check.", "No permittivity is given. In r²SCAN the gap is under 0.3 eV, so the crystal was relaxed again in PBEsol+U, with a U of 2.8 eV on Cr and 3.5 eV on Fe. These results are for that crystal, and the structure that is given is the one from which it began. The new cell is 0.8% smaller, with the space group I-4m2. Any axes, sites and symmetries in these results are that group's. In PBEsol+U the crystal has no gap, so it screens a steady field completely."]}, "run_times": {"this_property": ["r²SCAN+U single point, 14 runs (14 atoms, spin-polarised): from 10 s (16 k-points, light settings) to 75 s (3×3×3 k-mesh) on 4 vCPUs (AMD EPYC), summing to 6.2 min.", "r²SCAN+U search for the lowest filling of the orbitals, 2 runs (14 atoms, 2×2×2 k-mesh, spin-polarised, light settings): 15 to 19 s each on 4 vCPUs (AMD EPYC).", "r²SCAN+U relaxation (14 atoms, 4×4×4 k-mesh, spin-polarised, 5 steps): 21 s on 16 vCPUs (AMD EPYC).", "r²SCAN+U single point, 2 runs (14 atoms, 16 k-points, spin-polarised, light settings): 23 to 39 s each on 4 vCPUs (AMD EPYC).", "PBEsol+U single point, 4 runs (14 atoms, 3×3×3 k-mesh, spin-polarised): 23 s to 6.3 min each on 4 vCPUs (AMD EPYC), summing to 14 min.", "PBEsol+U search for the lowest filling of the orbitals, 3 runs (14 atoms, 2×2×2 k-mesh, spin-polarised, light settings): 9 s to 4.6 min each on 4 vCPUs (AMD EPYC), summing to 7.7 min.", "PBEsol+U single point, 15 runs (14 atoms, spin-polarised): from 7 s (16 k-points, light settings) to 43 s (3×3×3 k-mesh) on 4 vCPUs (AMD EPYC), summing to 5.6 min.", "PBEsol+U relaxation, 4 runs (14 atoms, spin-polarised): from 22 s (5×5×5 k-mesh, 4 steps) to 36 s (7×7×7 k-mesh, 3 steps) on 16 vCPUs (AMD EPYC), summing to 1.8 min.", "PBEsol+U single point with band energies, 3 runs (14 atoms, 7×7×7 k-mesh, spin-polarised): from 23 s (bands at 7 k-points) to 59 s (bands at 94 k-points) on 16 vCPUs (AMD EPYC), summing to 1.8 min.", "Together these used 3.4 vCPU-hours."]}}